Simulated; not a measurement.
{"formula": "Y6BiSb5", "space_group": "C2/m", "property": "Mössbauer parameters", "of": {"nucleus": "121Sb"}, "method": {"name": "r²SCAN+rVV10", "program": "dft", "known_error": "In our tests its isomer shifts missed 16 measured ones by 0.5 mm/s on average, and its quadrupole couplings missed 83 measured ones of various elements, three of them Sb's, by 10% in the median."}, "notes": ["The parameters are for atoms at rest. Velocities are for the γ ray of 37.13 keV. The coupling is eQVzz, for the ground level's tabulated quadrupole moment Q of −543 mb (Stone, IAEA, INDC(NDS)-0833, 2021). A site's number counts its element's sites in the structure's order.", "The isomer shift is against InSb, from the density at the nucleus by a straight line that is fitted to the measured shifts of 16 sites. In our tests that line put InSb itself at +0.47 mm/s, and not at zero. How well it ranks similar crystals hasn't been tested.", "Spin–orbit coupling is left out, which can move the gradients at and beside Bi and Sb. In our tests it moved some heavy elements' by next to nothing, and Bi's in Bi₂Se₃ by over half."], "caution": "Some of these results are doubtful; see the notes after them.", "structure": {"cell": {"a": 7.595, "b": 13.151, "c": 7.598, "beta": 109.44}, "sites": [["Y", "4i", 0.2528, 0, 0.7488], ["Y", "8j", 0.2477, 0.3317, 0.7481], ["Bi", "2a", 0, 0, 0], ["Sb", "2d", 0, 0.5, 0.5], ["Sb", "4g", 0, 0.3332, 0], ["Sb", "4h", 0, 0.1656, 0.5]], "relaxed_in": "r²SCAN+rVV10", "starting_structure": "a calculated one from the Alexandria database"}, "values": {"sites": {"Sb1": {"isomer_shift_mm_per_s": 1.48, "quadrupole_coupling_mm_per_s": 0.39, "Vzz_1e21_V_per_m2": -0.89, "asymmetry": 0.36, "Vzz_axis": "towards a neighbouring Y"}, "Sb2": {"isomer_shift_mm_per_s": 1.48, "quadrupole_coupling_mm_per_s": -0.08}, "Sb3": {"isomer_shift_mm_per_s": 1.48, "quadrupole_coupling_mm_per_s": -0.2, "Vzz_1e21_V_per_m2": 0.46, "asymmetry": 0.02, "Vzz_axis": "towards a neighbouring Y"}}, "mean_isomer_shift_mm_per_s": 1.48}, "ground_state": {"method": "r²SCAN+rVV10", "program": "dft", "energy_above_hull_meV_per_atom": 0, "magnetic_order": "none"}, "notes_on_the_results": {"notes": ["At Sb1, a coarser mesh of k-points changes the quadrupole coupling by 0.05 mm/s.", "At Sb2, a coarser mesh of k-points changes the quadrupole coupling by 0.04 mm/s.", "So its gradient, in 10²¹ V/m², isn't given as a value: Vzz = +0.180 at 52° to its shortest bond (to Y) and η = 0.16.", "At Sb3, a coarser mesh of k-points changes the quadrupole coupling by 0.04 mm/s.", "By Löwdin's projections, Sb1's valence shell holds 1.53 s and 4.02 p electrons, of which the p orbital along the axis of Vzz holds 1.34 electrons, and the two across it 1.34 each on average; Sb2's valence shell holds 1.53 s and 4.02 p electrons, of which the p orbital along the axis of Vzz holds 1.34 electrons, and the two across it 1.34 each on average; Sb3's valence shell holds 1.53 s and 4.02 p electrons, of which the p orbital along the axis of Vzz holds 1.34 electrons, and the two across it 1.34 each on average. These counts move charge from anions to cations, so they compare only between sites with like neighbours, and to about 0.03 electron. In our tests an imbalance of under 0.2 electron followed the gradient poorly. In a few test crystals an s electron was worth about −19 mm/s of shift, and a p electron +1."]}, "run_times": {"this_property": ["r²SCAN+rVV10 single point with electric field gradients, 2 runs (12 atoms): 16 s (256 k-points) and 29 s (576 k-points) on 16 vCPUs (AMD EPYC).", "r²SCAN+rVV10 single point (12 atoms, 256 k-points): 29 s on 16 vCPUs (AMD EPYC).", "Together these used 20 vCPU-minutes."]}}